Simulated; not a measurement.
{"formula": "Li4FeGeO6", "space_group": "C2", "property": "altermagnetism and spin splitting", "method": {"name": "r²SCAN+U (U = 2.5 eV on Fe)", "program": "dft", "known_error": "Its classing of a given order agreed with a second analysis for all 137 antiferromagnets in our tests, so it is as sure as the calculated order and structure."}, "notes": ["These values belong to the calculated collinear order, which may well not be the real one, and another order would have others.", "The remaining notes are on the crystal's structure and ground state.", "In our tests on oxides, the gap in r²SCAN with a U missed measured ones by 0.5 eV on average, and was about as often too wide as too narrow.", "r²SCAN+U can choose the wrong magnetic order, or give one to a crystal that really has none."], "caution": "The crystal's structure or ground state is in some doubt; see the notes after the results.", "structure": {"cell": {"a": 4.916, "b": 8.719, "c": 5.003, "beta": 108.19}, "sites": [["Li", "2a", 0, 0, 0], ["Li", "2a", 0, 0.3161, 0], ["Li", "2a", 0, 0.6528, 0], ["Li", "2b", 0, 0.1578, 0.5], ["Fe", "2b", 0, 0.8272, 0.5], ["Ge", "2b", 0, 0.4972, 0.5], ["O", "4c", 0.2221, 0.6523, 0.7295], ["O", "4c", 0.2341, 0.4804, 0.2698], ["O", "4c", 0.2435, 0.8391, 0.2824]], "relaxed_in": "r²SCAN+U (U = 2.5 eV on Fe)", "starting_structure": "a calculated one from the Open Quantum Materials Database"}, "values": {"is_altermagnet": false, "largest_spin_moment_within_a_sphere_μB": 3.35}, "ground_state": {"method": "r²SCAN+U", "program": "dft", "energy_above_hull_meV_per_atom": 12, "magnetic_order": "antiferromagnetic", "kind_of_order_is_decided_in_this_method": false}, "notes_on_the_results": {"notes": ["In the calculated order, spins are parallel out to 4.92 Å, and opposed in all of the Fe–Fe pairs at 5.00 Å and in all at 5.82 Å. The real crystal's pattern can be another.", "It isn't an altermagnet, since a translation takes one spin's atoms to the other's, which makes the two spins' bands the same at every k-point. None of the orders that were searched is one.", "The remaining notes are on the crystal's structure and ground state.", "The magnetic order is undecided, since the lowest states are too close to rank with confidence.", "The gap depends on the order: in r²SCAN+U and on the same k-points, another state, with a net moment of 4.0 μB per formula unit, has a gap that is 0.17 eV narrower."]}}